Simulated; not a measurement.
{"formula": "La2Y3Se4", "space_group": "Immm", "property": "magnetic ground state among collinear orders", "method": {"name": "r²SCAN+rVV10", "program": "dft", "known_error": "On metals with no moment on V to Ni or in an f shell in our tests, it told rightly whether a magnet has a net moment or is an antiferromagnet in 4 of 7, gave moments to 7 of 18 that have no magnetic order, and made weak magnets' moments several times too large. Its competing phases and elements may have used any of our builds. Put on one zero, their energies agreed within 0.13 meV per atom in nine of ten, but about one magnetic run in fifty ended in another state."}, "notes": ["The moments are spins alone, and a site's is that within a sphere whose radius is about 0.4 of its atom's shortest bond.", "A label such as Y1 counts that element's sites, in the structure's order.", "The polarisation is averaged over about 0.1 eV."], "caution": "Some of these results are doubtful; see the notes after them.", "values": {"magnetic_order": "ferromagnetic", "kind_of_order_is_decided_in_this_method": false, "net_moment_μB_per_formula_unit": 1.14, "magnetisation_T": 0.054, "site_moments_μB": {"La": 0.12, "Y1": 0.15}, "spin_polarisation_at_fermi_level_percent": 3, "list_of_orders": [{"order": "parallel spins", "energy_meV_per_magnetic_atom": 0}, {"order": "no moments", "energy_meV_per_magnetic_atom": 7.0}]}, "structure": {"cell": {"a": 4.015, "b": 5.937, "c": 20.46}, "sites": [["La", "4i", 0, 0, 0.41], ["Y", "2a", 0, 0, 0], ["Y", "4i", 0, 0, 0.198], ["Se", "4j", 0.5, 0, 0.1005], ["Se", "4j", 0.5, 0, 0.298]], "relaxed_in": "r²SCAN+rVV10", "starting_structure": "a calculated one from the Alexandria database"}, "ground_state": {"method": "r²SCAN+rVV10", "program": "dft", "energy_above_hull_meV_per_atom": 96}, "notes_on_the_results": {"notes": ["By their coarse meshes of k-points, the list's energies can be several meV off.", "The magnetic order is undecided, since the lowest states are too close to rank with confidence. One of them has no moments, and the values are for another. The pairs that Se bridges at over 140° are La–Se–La at 5.94 Å (172°). DFT often gives a metal weak moments that the real one lacks, so this one's may not be real.", "No state is clearly lower than this one, of those found from eight collinear starts. The list's distances and energies, per magnetic atom, are from rougher runs with fewer k-points, on the structure relaxed from parallel spins. With the two compared states relaxed and with the full k-points, the best other state lies 0.7 meV per magnetic atom higher. One rougher run, whose opposed spins are slight within the atomic spheres, ended 1.4 meV per magnetic atom below parallel spins, and isn't counted among the other states. The atoms that count as magnetic here are all of the La and 1/3 of the Y."]}}